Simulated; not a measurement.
{"formula": "NaYMgWO6", "space_group": "P2_1", "property": "elastic stiffness", "method": {"name": "r²SCAN, from the stresses under strains of about 1% with the atoms relaxed, at 0 K", "program": "dft", "known_error": "In our tests of r²SCAN on semiconductors and insulators without moments, the bulk modulus was typically 6% from the measured one (167 crystals), and the shear modulus 4%, mostly too high (57)."}, "notes": ["The constants are the independent ones, in Voigt's notation, with x along a and y in the plane of a and b.", "The first three moduli are a polycrystal's, as Hill's means of Reuss's and Voigt's bounds, and they give the sound speeds and the Debye temperature. The hydrostatic bulk modulus is a single crystal's, in the limit of zero pressure. The minimum conductivity is Cahill's estimate of what vibrations alone would carry in the same solid fully disordered, at high temperature, and isn't the crystal's.", "An elastically stable crystal can still have unstable vibrations.", "The values leave out spin–orbit coupling.", "The remaining notes are on the crystal's structure and ground state.", "In a wide-gap oxide of Ti, V, Nb, Ta, Mo or W, the gap in r²SCAN is typically 0 to 15% below the measured edge of absorption, by our tests."], "values": {"bulk_modulus_GPa": 141, "shear_modulus_GPa": 77.6, "young_modulus_GPa": 197, "poisson_ratio": 0.27, "elastically_stable": true, "elastic_constants_GPa": {"C11": 243, "C12": 95.1, "C13": 89.1, "C22": 242, "C23": 90.6, "C33": 233, "C44": 81.5, "C55": 80.0, "C66": 79.3, "C15": 3.7, "C25": -1.2, "C35": 7.4, "C46": 0.0}, "density_g_per_cm3": 6.05, "hydrostatic_bulk_modulus_GPa": 141, "bulk_modulus_bounds_GPa": [141, 141], "shear_modulus_bounds_GPa": [77.5, 77.7], "universal_anisotropy_index": 0.02, "bulk_over_shear_modulus": 1.81, "young_moduli_along_x_y_z_GPa": [191, 189, 185], "linear_compressibilities_along_x_y_z_per_TPa": [2.3, 2.27, 2.53], "longitudinal_sound_speed_km_per_s": 6.35, "transverse_sound_speed_km_per_s": 3.58, "mean_sound_speed_km_per_s": 3.98, "debye_temperature_K": 527, "minimum_lattice_thermal_conductivity_W_per_m_K": 1.5}, "structure": {"cell": {"a": 5.334, "b": 5.499, "c": 7.782, "beta": 90.32}, "sites": [["Na", "2a", 0.2471, 0, 0.0013], ["Y", "2a", 0.2636, 0.0967, 0.5007], ["Mg", "2a", 0.2499, 0.5414, 0.7527], ["W", "2a", 0.2392, 0.5346, 0.2363], ["O", "2a", 0.0529, 0.2153, 0.778], ["O", "2a", 0.075, 0.2346, 0.2172], ["O", "2a", 0.1469, 0.5009, 0.4955], ["O", "2a", 0.3272, 0.5637, 0.0117], ["O", "2a", 0.4418, 0.8129, 0.3132], ["O", "2a", 0.4665, 0.8375, 0.6868]], "relaxed_in": "r²SCAN", "starting_structure": "a calculated one from the Open Quantum Materials Database"}, "ground_state": {"method": "r²SCAN", "program": "dft", "energy_above_hull_meV_per_atom": 0, "magnetic_order": "none"}, "run_times": {"this_property": ["r²SCAN relaxation in a fixed cell for the elastic constants, 5 runs (20 atoms, 90 k-points): from 43 s (4 steps) to 2.5 min (5 steps) on 4 vCPUs, summing to 7.6 min.", "r²SCAN relaxation in a fixed cell for the elastic constants, 2 runs (20 atoms, 90 k-points, 5 steps): 28 to 60 s each on 16 vCPUs.", "r²SCAN relaxation in a fixed cell for the elastic constants, 2 runs (20 atoms, 90 k-points, 5 steps): 4 to 5 s each on one H100 GPU.", "Together these used 54 vCPU-minutes and 9 s of an H100."]}}